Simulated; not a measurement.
{"material": "TiB on CdSe(0001)", "family": "metallic compounds on III–V and II–VI semiconductors", "design": {"semiconductor": "CdSe", "face": "(0001)", "contact": "TiB"}, "name": "TiB on CdSe(0001)", "semiconductor": "CdSe", "semiconductor_face": "(0001)", "contact": "TiB", "contact_structure": "relaxed from COD 9008946", "contact_space_group": "Pnma", "spin": "none, so any magnetic order is left out", "terminating_element": null, "segregated_element": null, "method": "Periodic cells of alternating semiconductor and contact, each with two interfaces and its own orientation of the contact, which takes the strain. The learned potential PET-MAD chose each cell's endings and arrangement. Our DFT code then relaxed all but the semiconductor's middle in r²SCAN (PAW, 480 eV). A barrier joins r²SCAN's Fermi level to the bulk's HSE06 band edges through the electrostatic potential in that middle, with spin–orbit coupling in the valence edge. It is the named face's, and the interface energy is the mean of that face's and the opposite one's. The interface energy is against the bulk semiconductor and the strained contact, whose strain energy is the learned potential's, at the chemical potentials given, which are in the middle of any range that is left free, and against the pure element for any added atoms. That with no reservoir has each cell at the potentials that favour it least, of those that the two crystals allow. A relaxation has settled once its forces are under 0.12 eV/Å and the next step promises under 0.03 eV, or once they are under 0.35 eV/Å and two steps have gained under 0.03 eV.", "check_against_measurements": {"summary": "This method failed its comparison with measurements on such contacts. Against 47 published barriers of cleanly laid contacts on III–V crystals, nearly all pure metals and two on an antimony-covered face, it was 0.30 eV off (root mean square), and 0.19 eV too low on average. The difference between two contacts on one crystal was 0.22 eV off, which is worse than the 0.17 eV of predicting none, though the difference between two semiconductors under one metal did beat that. These compounds, the ordered alloys and interface energies are unchecked. So these values are this method's, and aren't known to be a real contact's.", "properties": {}}, "notes": ["on this polar face the barrier is rough, as the potential's slope in the semiconductor's middle is followed in a straight line to the face", "every interface is clean and at 0 K; the search lets the outer 3 to 4 Å of each crystal mix, which for a reactive metal can take up most or all of the contact, as that may be only 11 Å thick", "the search is short and can miss the lowest arrangement, and the barriers have no image lowering or band bending", "the k-mesh is shifted to leave out the zone's centre, so states at a band's very edge aren't sampled; a negative barrier means that the Fermi level lies in the band, and its size is rough", "VASP supplied the band edges' small steps from the k-mesh to the true extrema, and the spin–orbit shift", "the search could add or remove outer atoms, so the element that meets the contact needn't be the one that usually ends this face", "the comparison with measurements above has no II–VI crystal; in a separate one, electron barriers on ZnS, ZnTe and CdTe were nearly 0.4 eV too low"], "caution": "Some of these results are doubtful; see the notes after them.", "electron_barrier_eV": -0.51, "hole_barrier_eV": 1.92, "hse06_band_gap_eV": 1.41, "interface_energy_J_per_m2": 0.53, "interface_energy_with_no_reservoir_J_per_m2": 2.01, "values_are": "means over the cells", "cells_without_a_result": 0, "barrier_standard_error_eV": 0.1, "barrier_standard_error_is": "from the 0.14 eV by which such a contact's cells usually scatter", "chemical_potentials_against_the_elements_eV": {"Cd": -0.76, "Se": -0.76, "Ti": -0.9, "B": -0.9}, "cells": [{"contact_face": "(100)", "contact_strains_percent": [4.7, -1.6], "area_angstrom2": 114.5, "formula": "B64Cd48Se58Ti80", "electron_barrier_eV": -0.56, "hole_barrier_eV": 1.97, "interface_energy_J_per_m2": 0.56, "rough_electron_barrier_at_the_opposite_face_eV": 0.2, "depth_of_the_deepest_atom_whose_bonding_differs_from_the_bulks_angstrom": 3.5, "k_mesh": [4, 2, 1], "largest_force_eV_per_angstrom": 0.089, "relaxation_settled": true, "thickest_mixed_layer_angstrom": 0.0, "contact_atoms": 144, "contact_atoms_over_3.6_angstrom_from_the_semiconductors": 97, "structure_from_the_learned_potential": {"lattice_angstrom": [[0.0, 7.528, 0.0], [-15.211, -3.764, 0.0], [-3.634, -3.314, 40.41]], "species": ["Ti", "Ti", "Ti", "Ti", "Ti", "Ti", "Ti", "Ti", "B", "B", "B", "B", "B", "B", "B", "B", "B", "B", "B", "B", "B", "B", "B", "B", "Ti", "Ti", "Ti", "Ti", "Ti", "Ti", "Ti", "Ti", "Ti", "Ti", "Ti", "Ti", "Ti", "Ti", "Ti", "Ti", "Se", "Se", "Se", "Se", "Se", "Se", "Se", "Cd", "Cd", "Cd", "Cd", "Cd", "Cd", "Se", "Se", "Se", "Se", "Se", "Se", "Se", "Cd", "Cd", "Cd", "Cd", "Cd", "Cd", "Cd", "Se", "Se", "Se", "Se", "Se", "Se", "Se", "Cd", "Cd", "Cd", "Cd", "Cd", "Cd", "Cd", "Se", "Se", "Se", "Se", "Se", "Se", "Se", "Cd", "Cd", "Cd", "Cd", "Cd", "Cd", "Cd", "Se", "Se", "Se", "Se", "Se", "Se", "Se", "Cd", "Cd", "Cd", "Cd", "Cd", "Cd", "Cd", "Se", "Se", "Se", "Se", "Se", "Se", "Se", "Cd", "Cd", "Cd", "Cd", "Cd", "Cd", "Cd", "Se", "Se", "Se", "Se", "Se", "Se", "Se", "Cd", "Cd", "Cd", "Cd", "Cd", "Cd", "Cd", "Se", "Se", "Se", "Se", "Se", "Se", "Se", "Se", "Se", "Ti", "Ti", "Ti", "Ti", "Ti", "Ti", "Ti", "Ti", "Ti", "Ti", "Ti", "Ti", "Ti", "Ti", "Ti", "Ti", "B", "B", "B", "B", "B", "B", "B", "B", "B", "B", "B", "B", "B", "B", "B", "B", "Ti", "Ti", "Ti", "Ti", "Ti", "Ti", "Ti", "Ti", "Ti", "Ti", "Ti", "Ti", "Ti", "Ti", "Ti", "Ti", "B", "B", "B", "B", "B", "B", "B", "B", "B", "B", "B", "B", "B", "B", "B", "B", "Ti", "Ti", "Ti", "Ti", "Ti", "Ti", "Ti", "Ti", "Ti", "Ti", "Ti", "Ti", "Ti", "Ti", "Ti", "Ti", "B", "B", "B", "B", "B", "B", "B", "B", "B", "B", "B", "B", "B", "B", "B", "B", "Ti", "Ti", "Ti", "Ti", "Ti", "Ti", "Ti", "Ti"], "cartesian_positions_angstrom": [[-8.851, 3.644, -17.25], [-3.131, 3.124, -17.24], [-12.645, -1.074, -17.22], [-6.922, -1.539, -17.235], [-14.543, -3.437, -17.207], [-10.766, 1.299, -17.218], [-5.042, 0.763, -17.233], [-1.245, 5.492, -17.211], [-5.149, 4.598, -16.382], [-3.233, -0.58, -16.363], [-10.866, -2.39, -16.344], [-1.349, 1.81, -16.312], [-8.979, -0.003, -16.311], [-12.768, 2.762, -16.292], [-7.106, 2.287, -16.308], [-14.7, 0.431, -16.277], [-6.824, 4.007, -16.003], [-4.885, 6.302, -15.989], [-8.775, 1.712, -15.969], [-10.646, -0.663, -15.955], [-3.013, 1.161, -15.951], [-12.535, -3.038, -15.929], [-1.147, 3.53, -15.899], [-14.448, 2.149, -15.887], [-8.802, -1.975, -15.277], [-5.058, 2.583, -15.274], [-1.215, -0.194, -15.181], [-14.496, -1.544, -15.162], [-3.144, 4.933, -15.184], [-10.728, 3.181, -15.145], [-12.671, 0.751, -15.138], [-6.98, 0.346, -14.975], [-4.07, 0.03, -14.278], [-11.684, -1.777, -14.249], [-5.946, 5.187, -14.263], [-7.973, 3.062, -14.263], [-9.832, 0.632, -14.244], [-0.334, 4.808, -14.16], [-13.542, 3.396, -14.142], [-2.197, 2.346, -14.147], [-0.208, 1.048, -13.158], [-2.275, 6.163, -13.167], [-4.243, 3.605, -13.173], [-9.679, 4.661, -13.144], [-11.685, 1.918, -13.092], [-8.089, 1.254, -12.65], [-5.814, -0.534, -12.627], [-13.516, -0.38, -12.369], [-6.9, 4.032, -11.729], [-1.437, 3.637, -11.637], [-3.342, 1.013, -11.587], [-14.789, 2.305, -11.572], [-12.1, -2.957, -11.528], [-13.021, -0.039, -9.566], [0.051, 7.479, -9.358], [-10.935, 3.78, -9.302], [-4.277, 0.056, -9.298], [-6.574, 3.822, -9.19], [-8.739, -0.024, -9.508], [-2.135, 3.767, -9.142], [-15.072, -1.233, -8.406], [-10.786, -1.216, -8.414], [-13.008, 2.409, -8.389], [-6.655, -1.118, -8.418], [-8.731, 2.356, -8.444], [-2.132, 6.339, -8.379], [-4.4, 2.526, -8.38], [-15.211, -1.255, -5.757], [-10.865, -1.255, -5.757], [-13.038, 2.509, -5.757], [-6.519, -1.255, -5.757], [-8.692, 2.509, -5.757], [-2.173, 6.273, -5.757], [-4.346, 2.509, -5.757], [-13.038, 0.0, -4.877], [-8.692, 0.0, -4.877], [-10.865, 3.764, -4.877], [-4.346, 0.0, -4.877], [-6.519, 3.764, -4.877], [0.0, 0.0, -4.877], [-2.173, 3.764, -4.877], [-13.038, 0.0, -2.212], [-8.692, 0.0, -2.212], [-10.865, 3.764, -2.212], [-4.346, 0.0, -2.212], [-6.519, 3.764, -2.212], [0.0, 0.0, -2.212], [-2.173, 3.764, -2.212], [-15.211, -1.255, -1.332], [-10.865, -1.255, -1.332], [-13.038, 2.509, -1.332], [-6.519, -1.255, -1.332], [-8.692, 2.509, -1.332], [-2.173, 6.273, -1.332], [-4.346, 2.509, -1.332], [-15.211, -1.255, 1.332], [-10.865, -1.255, 1.332], [-13.038, 2.509, 1.332], [-6.519, -1.255, 1.332], [-8.692, 2.509, 1.332], [-2.173, 6.273, 1.332], [-4.346, 2.509, 1.332], [-13.038, 0.0, 2.212], [-8.692, 0.0, 2.212], [-10.865, 3.764, 2.212], [-4.346, 0.0, 2.212], [-6.519, 3.764, 2.212], [0.0, 0.0, 2.212], [-2.173, 3.764, 2.212], [-13.038, 0.0, 4.877], [-8.692, 0.0, 4.877], [-10.865, 3.764, 4.877], [-4.346, 0.0, 4.877], [-6.519, 3.764, 4.877], [0.0, 0.0, 4.877], [-2.173, 3.764, 4.877], [-15.211, -1.255, 5.757], [-10.865, -1.255, 5.757], [-13.038, 2.509, 5.757], [-6.519, -1.255, 5.757], [-8.692, 2.509, 5.757], [-2.173, 6.273, 5.757], [-4.346, 2.509, 5.757], [-15.218, -1.275, 8.566], [-10.9, -1.283, 8.436], [-13.089, 2.387, 8.445], [-6.497, -1.22, 8.427], [-8.698, 2.464, 8.335], [-2.179, 6.268, 8.554], [-4.27, 2.504, 8.439], [-6.53, 3.749, 8.97], [-10.872, 3.715, 9.097], [-8.718, -0.074, 9.221], [-13.025, -0.081, 9.463], [-4.352, 0.03, 9.333], [-15.172, 3.731, 9.36], [-2.152, 3.766, 9.474], [-11.073, 2.712, 11.597], [-6.336, 3.547, 11.63], [-8.828, 5.188, 11.639], [-8.541, 1.12, 11.66], [-12.434, -1.129, 12.088], [-14.48, 3.786, 12.11], [-4.932, -0.081, 12.105], [-1.07, 4.986, 12.13], [-2.922, 2.514, 12.126], [-10.696, 4.666, 13.183], [-6.67, 1.62, 13.202], [-2.927, 6.363, 13.266], [-14.424, -0.091, 13.285], [-1.084, 1.275, 13.296], [-4.726, 4.0, 13.301], [-12.673, 2.29, 13.298], [-8.706, -0.61, 13.321], [-9.736, 1.992, 13.923], [-7.727, 4.284, 13.938], [-13.439, -2.664, 14.156], [-3.901, 1.372, 14.176], [-0.128, 6.204, 14.185], [-1.996, 3.792, 14.212], [-5.818, -0.998, 14.251], [-11.517, -0.329, 14.261], [-1.918, -0.005, 14.969], [-5.658, 2.753, 14.962], [-11.474, 3.351, 14.943], [-0.031, 2.382, 14.977], [-3.781, 5.144, 14.995], [-7.545, 0.407, 14.975], [-9.54, -1.889, 14.972], [-13.365, 0.978, 14.995], [-9.766, 3.916, 15.228], [-11.696, 1.639, 15.297], [-7.842, -1.318, 15.324], [-0.24, 0.648, 15.359], [-5.909, 1.034, 15.344], [-2.122, 5.791, 15.371], [-13.575, -0.739, 15.362], [-3.996, 3.388, 15.38], [-7.738, 2.416, 16.15], [-5.823, 4.728, 16.224], [-9.613, 0.091, 16.213], [-13.454, 2.949, 16.239], [-2.026, 1.952, 16.252], [-3.912, -0.422, 16.253], [-0.133, 4.331, 16.259], [-11.539, -2.253, 16.242], [-4.867, 2.164, 17.134], [-6.764, -0.191, 17.122], [-2.965, 4.531, 17.146], [-12.474, 0.338, 17.124], [-8.678, 4.987, 17.094], [-14.385, -2.023, 17.138], [-10.57, 2.675, 17.08], [-1.068, 6.907, 17.142], [-3.093, 0.851, 18.039], [-4.994, 6.014, 18.03], [-1.196, 3.217, 18.043], [-10.704, -1.009, 18.017], [-6.898, 3.659, 17.994], [-12.61, 4.175, 18.025], [-8.796, 1.33, 17.987], [-14.511, 1.821, 18.036], [-4.763, 0.211, 18.38], [-6.661, 5.38, 18.358], [-2.863, 2.574, 18.391], [-12.371, -1.634, 18.37], [-8.558, 3.037, 18.334], [-14.276, 3.54, 18.382], [-10.462, 0.708, 18.345], [-0.966, 4.943, 18.392], [-2.987, 6.42, 19.28], [-4.889, 4.058, 19.269], [-1.088, 1.255, 19.28], [-10.591, 4.546, 19.246], [-6.791, 1.708, 19.256], [-12.495, 2.206, 19.255], [-8.692, -0.639, 19.246], [-14.399, -0.147, 19.271], [-3.934, 1.474, 20.169], [-5.838, -0.884, 20.155], [-2.037, 3.837, 20.174], [-11.543, -0.387, 20.148], [-7.741, 4.295, 20.137], [-13.446, -2.735, 20.16], [-9.643, 1.954, 20.134], [-0.138, 6.201, 20.169], [-1.918, 0.001, 21.062], [-3.812, 5.164, 21.059], [-0.017, 2.358, 21.054], [-9.513, -1.898, 21.037], [-5.708, 2.801, 21.044], [-11.417, 3.293, 21.038], [-7.611, 0.446, 21.032], [-13.324, 0.951, 21.041], [-5.943, 1.079, 21.392], [-7.848, -1.274, 21.378], [-4.042, 3.438, 21.406], [-13.559, -0.774, 21.394], [-9.752, 3.914, 21.382], [-0.248, 0.637, 21.404], [-11.654, 1.579, 21.376], [-2.146, 5.801, 21.408], [-3.918, -0.403, 22.32], [-5.811, 4.762, 22.296], [-2.023, 1.959, 22.327], [-11.532, -2.274, 22.292], [-7.716, 2.405, 22.268], [-13.421, 2.916, 22.295], [-9.624, 0.052, 22.272], [-0.121, 4.312, 22.311]]}, "structure_relaxed_in_r2scan": {"lattice_angstrom": [[0.0, 7.528, 0.0], [-15.211, -3.764, 0.0], [-3.641, -3.309, 40.422]], "species": ["Ti", "Ti", "Ti", "Ti", "Ti", "Ti", "Ti", "Ti", "B", "B", "B", "B", "B", "B", "B", "B", "B", "B", "B", "B", "B", "B", "B", "B", "Ti", "Ti", "Ti", "Ti", "Ti", "Ti", "Ti", "Ti", "Ti", "Ti", "Ti", "Ti", "Ti", "Ti", "Ti", "Ti", "Se", "Se", "Se", "Se", "Se", "Se", "Se", "Cd", "Cd", "Cd", "Cd", "Cd", "Cd", "Se", "Se", "Se", "Se", "Se", "Se", "Se", "Cd", "Cd", "Cd", "Cd", "Cd", "Cd", "Cd", "Se", "Se", "Se", "Se", "Se", "Se", "Se", "Cd", "Cd", "Cd", "Cd", "Cd", "Cd", "Cd", "Se", "Se", "Se", "Se", "Se", "Se", "Se", "Cd", "Cd", "Cd", "Cd", "Cd", "Cd", "Cd", "Se", "Se", "Se", "Se", "Se", "Se", "Se", "Cd", "Cd", "Cd", "Cd", "Cd", "Cd", "Cd", "Se", "Se", "Se", "Se", "Se", "Se", "Se", "Cd", "Cd", "Cd", "Cd", "Cd", "Cd", "Cd", "Se", "Se", "Se", "Se", "Se", "Se", "Se", "Cd", "Cd", "Cd", "Cd", "Cd", "Cd", "Cd", "Se", "Se", "Se", "Se", "Se", "Se", "Se", "Se", "Se", "Ti", "Ti", "Ti", "Ti", "Ti", "Ti", "Ti", "Ti", "Ti", "Ti", "Ti", "Ti", "Ti", "Ti", "Ti", "Ti", "B", "B", "B", "B", "B", "B", "B", "B", "B", "B", "B", "B", "B", "B", "B", "B", "Ti", "Ti", "Ti", "Ti", "Ti", "Ti", "Ti", "Ti", "Ti", "Ti", "Ti", "Ti", "Ti", "Ti", "Ti", "Ti", "B", "B", "B", "B", "B", "B", "B", "B", "B", "B", "B", "B", "B", "B", "B", "B", "Ti", "Ti", "Ti", "Ti", "Ti", "Ti", "Ti", "Ti", "Ti", "Ti", "Ti", "Ti", "Ti", "Ti", "Ti", "Ti", "B", "B", "B", "B", "B", "B", "B", "B", "B", "B", "B", "B", "B", "B", "B", "B", "Ti", "Ti", "Ti", "Ti", "Ti", "Ti", "Ti", "Ti"], "cartesian_positions_angstrom": [[-8.844, 3.646, -17.266], [-3.127, 3.117, -17.263], [-12.647, -1.066, -17.248], [-6.923, -1.551, -17.247], [-14.538, -3.44, -17.244], [-10.768, 1.293, -17.243], [-5.018, 0.753, -17.252], [-1.232, 5.485, -17.254], [-5.152, 4.6, -16.398], [-3.228, -0.58, -16.381], [-10.874, -2.383, -16.363], [-1.346, 1.807, -16.34], [-8.991, 0.006, -16.334], [-12.768, 2.77, -16.322], [-7.109, 2.292, -16.322], [-14.688, 0.429, -16.312], [-6.812, 4.002, -16.019], [-4.868, 6.294, -15.996], [-8.773, 1.713, -15.982], [-10.644, -0.667, -15.98], [-3.0, 1.148, -15.97], [-12.538, -3.038, -15.96], [-1.139, 3.521, -15.935], [-14.443, 2.148, -15.919], [-8.813, -1.968, -15.288], [-5.059, 2.58, -15.279], [-1.194, -0.194, -15.197], [-14.488, -1.546, -15.195], [-3.124, 4.921, -15.2], [-10.72, 3.181, -15.155], [-12.675, 0.766, -15.16], [-6.984, 0.349, -14.956], [-4.045, 0.01, -14.295], [-11.711, -1.789, -14.272], [-5.942, 5.177, -14.275], [-7.97, 3.07, -14.276], [-9.831, 0.641, -14.279], [-0.336, 4.789, -14.191], [-13.518, 3.397, -14.172], [-2.177, 2.357, -14.18], [-0.18, 1.042, -13.199], [-2.243, 6.162, -13.186], [-4.236, 3.604, -13.207], [-9.682, 4.676, -13.156], [-11.677, 1.913, -13.111], [-8.11, 1.25, -12.662], [-5.797, -0.518, -12.65], [-13.529, -0.372, -12.407], [-6.886, 4.031, -11.762], [-1.438, 3.621, -11.648], [-3.288, 1.05, -11.6], [-14.758, 2.296, -11.591], [-12.142, -2.955, -11.554], [-13.025, -0.037, -9.536], [0.03, 7.486, -9.338], [-10.934, 3.776, -9.299], [-4.305, 0.044, -9.29], [-6.578, 3.816, -9.177], [-8.744, -0.017, -9.464], [-2.146, 3.774, -9.117], [-15.092, -1.243, -8.418], [-10.809, -1.221, -8.43], [-13.022, 2.416, -8.404], [-6.637, -1.122, -8.438], [-8.744, 2.38, -8.461], [-2.156, 6.343, -8.39], [-4.395, 2.519, -8.399], [-15.211, -1.255, -5.757], [-10.865, -1.255, -5.757], [-13.038, 2.509, -5.757], [-6.519, -1.255, -5.757], [-8.692, 2.509, -5.757], [-2.173, 6.273, -5.757], [-4.346, 2.509, -5.757], [-13.038, 0.0, -4.877], [-8.692, 0.0, -4.877], [-10.865, 3.764, -4.877], [-4.346, 0.0, -4.877], [-6.519, 3.764, -4.877], [0.0, 0.0, -4.877], [-2.173, 3.764, -4.877], [-13.038, 0.0, -2.212], [-8.692, 0.0, -2.212], [-10.865, 3.764, -2.212], [-4.346, 0.0, -2.212], [-6.519, 3.764, -2.212], [0.0, 0.0, -2.212], [-2.173, 3.764, -2.212], [-15.211, -1.255, -1.332], [-10.865, -1.255, -1.332], [-13.038, 2.509, -1.332], [-6.519, -1.255, -1.332], [-8.692, 2.509, -1.332], [-2.173, 6.273, -1.332], [-4.346, 2.509, -1.332], [-15.211, -1.255, 1.332], [-10.865, -1.255, 1.332], [-13.038, 2.509, 1.332], [-6.519, -1.255, 1.332], [-8.692, 2.509, 1.332], [-2.173, 6.273, 1.332], [-4.346, 2.509, 1.332], [-13.038, 0.0, 2.212], [-8.692, 0.0, 2.212], [-10.865, 3.764, 2.212], [-4.346, 0.0, 2.212], [-6.519, 3.764, 2.212], [0.0, 0.0, 2.212], [-2.173, 3.764, 2.212], [-13.038, 0.0, 4.877], [-8.692, 0.0, 4.877], [-10.865, 3.764, 4.877], [-4.346, 0.0, 4.877], [-6.519, 3.764, 4.877], [0.0, 0.0, 4.877], [-2.173, 3.764, 4.877], [-15.211, -1.255, 5.757], [-10.865, -1.255, 5.757], [-13.038, 2.509, 5.757], [-6.519, -1.255, 5.757], [-8.692, 2.509, 5.757], [-2.173, 6.273, 5.757], [-4.346, 2.509, 5.757], [-15.216, -1.266, 8.527], [-10.909, -1.279, 8.423], [-13.078, 2.413, 8.43], [-6.501, -1.216, 8.409], [-8.702, 2.441, 8.326], [-2.183, 6.27, 8.529], [-4.282, 2.512, 8.425], [-6.557, 3.753, 9.016], [-10.842, 3.729, 9.156], [-8.724, -0.107, 9.3], [-13.029, -0.05, 9.478], [-4.36, 0.036, 9.351], [-15.172, 3.736, 9.358], [-2.153, 3.755, 9.476], [-11.08, 2.701, 11.602], [-6.347, 3.59, 11.646], [-8.859, 5.234, 11.615], [-8.516, 1.143, 11.662], [-12.434, -1.11, 12.066], [-14.474, 3.801, 12.088], [-4.916, -0.121, 12.085], [-1.078, 5.0, 12.113], [-2.924, 2.501, 12.102], [-10.696, 4.671, 13.217], [-6.654, 1.62, 13.23], [-2.925, 6.343, 13.286], [-14.424, -0.067, 13.285], [-1.087, 1.272, 13.298], [-4.724, 3.962, 13.315], [-12.684, 2.334, 13.315], [-8.714, -0.59, 13.345], [-9.752, 2.001, 13.879], [-7.758, 4.31, 13.884], [-13.429, -2.654, 14.142], [-3.906, 1.361, 14.155], [-0.127, 6.205, 14.16], [-1.99, 3.784, 14.173], [-5.845, -0.987, 14.236], [-11.508, -0.32, 14.242], [-1.918, -0.015, 14.976], [-5.65, 2.744, 14.973], [-11.47, 3.354, 14.954], [-0.031, 2.383, 14.979], [-3.773, 5.124, 15.002], [-7.544, 0.409, 14.997], [-9.531, -1.886, 14.978], [-13.362, 0.98, 15.0], [-9.777, 3.927, 15.248], [-11.71, 1.655, 15.297], [-7.861, -1.3, 15.342], [-0.246, 0.655, 15.354], [-5.917, 1.041, 15.351], [-2.124, 5.788, 15.368], [-13.578, -0.728, 15.358], [-3.997, 3.386, 15.384], [-7.732, 2.419, 16.148], [-5.806, 4.725, 16.218], [-9.617, 0.08, 16.218], [-13.458, 2.95, 16.242], [-2.022, 1.947, 16.256], [-3.916, -0.43, 16.247], [-0.133, 4.334, 16.258], [-11.544, -2.245, 16.235], [-4.866, 2.161, 17.136], [-6.765, -0.193, 17.121], [-2.964, 4.528, 17.15], [-12.466, 0.336, 17.126], [-8.677, 4.978, 17.092], [-14.382, -2.026, 17.136], [-10.566, 2.671, 17.078], [-1.061, 6.905, 17.142], [-3.094, 0.849, 18.022], [-4.994, 6.01, 18.009], [-1.196, 3.216, 18.024], [-10.706, -1.01, 18.008], [-6.897, 3.657, 17.978], [-12.614, 4.177, 18.016], [-8.798, 1.328, 17.978], [-14.51, 1.82, 18.023], [-4.756, 0.202, 18.377], [-6.651, 5.37, 18.358], [-2.857, 2.568, 18.392], [-12.369, -1.64, 18.379], [-8.554, 3.03, 18.336], [-14.272, 3.536, 18.388], [-10.456, 0.702, 18.353], [-0.958, 4.937, 18.395], [-2.977, 6.416, 19.27], [-4.882, 4.05, 19.26], [-1.082, 1.246, 19.268], [-10.589, 4.538, 19.246], [-6.785, 1.699, 19.249], [-12.489, 2.199, 19.251], [-8.685, -0.643, 19.24], [-14.388, -0.154, 19.264], [-3.927, 1.466, 20.159], [-5.831, -0.893, 20.145], [-2.027, 3.831, 20.164], [-11.537, -0.392, 20.15], [-7.738, 4.288, 20.129], [-13.44, -2.741, 20.159], [-9.637, 1.951, 20.134], [-0.132, 6.2, 20.163], [-1.916, -0.002, 21.045], [-3.809, 5.158, 21.041], [-0.014, 2.358, 21.038], [-9.506, -1.906, 21.033], [-5.705, 2.795, 21.028], [-11.41, 3.288, 21.036], [-7.605, 0.438, 21.025], [-13.318, 0.946, 21.032], [-5.947, 1.08, 21.392], [-7.849, -1.276, 21.387], [-4.045, 3.439, 21.405], [-13.56, -0.77, 21.396], [-9.75, 3.913, 21.396], [-0.253, 0.641, 21.409], [-11.656, 1.58, 21.39], [-2.147, 5.804, 21.408], [-3.918, -0.402, 22.301], [-5.811, 4.762, 22.281], [-2.02, 1.961, 22.313], [-11.523, -2.278, 22.296], [-7.718, 2.403, 22.264], [-13.412, 2.919, 22.29], [-9.626, 0.048, 22.269], [-0.121, 4.312, 22.29]]}}, {"contact_face": "(101)", "contact_strains_percent": [-1.2, -4.9], "area_angstrom2": 65.4, "formula": "B36Cd27Se34Ti43", "electron_barrier_eV": -0.46, "hole_barrier_eV": 1.88, "interface_energy_J_per_m2": 0.49, "rough_electron_barrier_at_the_opposite_face_eV": -0.13, "depth_of_the_deepest_atom_whose_bonding_differs_from_the_bulks_angstrom": 3.6, "k_mesh": [4, 4, 1], "largest_force_eV_per_angstrom": 0.08, "relaxation_settled": true, "thickest_mixed_layer_angstrom": 1.2, "contact_atoms": 79, "contact_atoms_over_3.6_angstrom_from_the_semiconductors": 57, "structure_from_the_learned_potential": {"lattice_angstrom": [[0.0, 7.528, 0.0], [-8.692, 0.0, 0.0], [-1.902, 2.967, 38.939]], "species": ["Ti", "Ti", "Ti", "B", "B", "B", "B", "B", "B", "B", "B", "B", "B", "B", "B", "Ti", "Ti", "Ti", "Ti", "Ti", "Ti", "Ti", "Ti", "Ti", "Se", "Se", "Se", "Se", "Cd", "Ti", "Cd", "Cd", "Se", "Se", "Se", "Se", "Cd", "Cd", "Cd", "Cd", "Se", "Se", "Se", "Se", "Cd", "Cd", "Cd", "Cd", "Se", "Se", "Se", "Se", "Cd", "Cd", "Cd", "Cd", "Se", "Se", "Se", "Se", "Cd", "Cd", "Cd", "Cd", "Se", "Se", "Se", "Se", "Cd", "Cd", "Cd", "Cd", "Se", "Se", "Se", "Se", "Cd", "Cd", "Cd", "Cd", "Se", "Se", "Se", "Se", "Se", "Se", "Ti", "Ti", "Ti", "Ti", "Ti", "Ti", "Ti", "Ti", "Ti", "B", "B", "B", "B", "B", "B", "B", "B", "B", "B", "B", "B", "Ti", "Ti", "Ti", "Ti", "Ti", "Ti", "Ti", "Ti", "Ti", "Ti", "Ti", "Ti", "B", "B", "B", "B", "B", "B", "B", "B", "B", "B", "B", "B", "Ti", "Ti", "Ti", "Ti", "Ti", "Ti", "Ti", "Ti", "Ti"], "cartesian_positions_angstrom": [[-4.591, 3.123, -16.896], [-1.679, 3.113, -16.884], [-7.497, 3.126, -16.861], [-3.153, 4.88, -16.695], [-6.052, 4.888, -16.677], [-0.233, 4.884, -16.656], [-7.486, 0.821, -16.345], [-4.58, 0.833, -16.348], [-1.688, 0.809, -16.34], [-3.122, 1.654, -15.846], [-6.028, 1.676, -15.844], [-1.694, 5.091, -15.868], [-0.246, 1.637, -15.826], [-4.602, 5.124, -15.804], [-7.501, 5.132, -15.755], [-6.027, 6.853, -15.411], [-3.148, 6.82, -15.323], [-0.266, 6.838, -15.294], [-3.156, 3.896, -14.593], [-6.047, 3.882, -14.568], [-0.265, 3.948, -14.407], [-7.454, 1.454, -14.105], [-4.523, 1.578, -14.096], [-1.699, 1.446, -14.043], [-2.023, 5.757, -13.128], [-5.781, 7.297, -12.902], [-4.692, 3.574, -12.469], [-0.113, 2.388, -12.204], [-8.467, 7.014, -12.094], [-2.292, 3.462, -11.948], [-7.144, 4.581, -11.703], [-3.328, 0.567, -11.632], [-0.009, 7.482, -9.431], [-2.21, 3.754, -9.397], [-4.291, 0.006, -9.25], [-6.592, 3.798, -9.225], [-6.54, 6.312, -8.386], [-8.74, 2.455, -8.406], [-2.13, 6.263, -8.382], [-4.386, 2.524, -8.396], [-6.519, 6.273, -5.757], [-8.692, 2.509, -5.757], [-2.173, 6.273, -5.757], [-4.346, 2.509, -5.757], [-4.346, 0.0, -4.877], [-6.519, 3.764, -4.877], [0.0, 0.0, -4.877], [-2.173, 3.764, -4.877], [-4.346, 0.0, -2.212], [-6.519, 3.764, -2.212], [0.0, 0.0, -2.212], [-2.173, 3.764, -2.212], [-6.519, 6.273, -1.332], [-8.692, 2.509, -1.332], [-2.173, 6.273, -1.332], [-4.346, 2.509, -1.332], [-6.519, 6.273, 1.332], [-8.692, 2.509, 1.332], [-2.173, 6.273, 1.332], [-4.346, 2.509, 1.332], [-4.346, 0.0, 2.212], [-6.519, 3.764, 2.212], [0.0, 0.0, 2.212], [-2.173, 3.764, 2.212], [-4.346, 0.0, 4.877], [-6.519, 3.764, 4.877], [0.0, 0.0, 4.877], [-2.173, 3.764, 4.877], [-6.519, 6.273, 5.757], [-8.692, 2.509, 5.757], [-2.173, 6.273, 5.757], [-4.346, 2.509, 5.757], [-6.522, 6.345, 8.481], [-8.664, 2.477, 8.429], [-2.182, 6.318, 8.439], [-4.374, 2.477, 8.431], [-2.172, 3.755, 9.047], [-6.518, 3.818, 9.231], [-0.02, 0.005, 9.376], [-4.339, 0.01, 9.394], [-7.947, 4.204, 11.743], [-5.04, 4.206, 11.742], [-2.149, 4.146, 11.755], [-0.702, 0.36, 12.082], [-3.586, 0.364, 12.088], [-6.493, 0.452, 12.213], [-7.929, 6.155, 13.327], [-5.049, 6.156, 13.327], [-2.143, 6.138, 13.326], [-6.49, 3.651, 13.786], [-3.597, 3.679, 13.794], [-0.692, 3.681, 13.793], [-0.694, 0.766, 14.656], [-3.597, 0.766, 14.658], [-6.491, 0.762, 14.71], [-2.145, 2.47, 15.048], [-7.941, 2.474, 15.063], [-5.041, 2.474, 15.064], [-0.695, 5.931, 15.076], [-3.594, 5.931, 15.077], [-6.49, 5.929, 15.083], [-2.145, 6.771, 15.592], [-7.943, 6.766, 15.599], [-5.039, 6.766, 15.6], [-0.699, 2.713, 15.947], [-3.591, 2.713, 15.948], [-6.491, 2.718, 15.957], [-2.144, 4.474, 16.13], [-7.94, 4.474, 16.136], [-5.041, 4.475, 16.137], [-5.038, 1.328, 17.078], [-7.943, 1.329, 17.078], [-2.144, 1.328, 17.071], [-6.49, 6.5, 17.434], [-0.696, 6.499, 17.432], [-3.591, 6.499, 17.432], [-6.491, 3.413, 18.365], [-0.696, 3.412, 18.362], [-3.592, 3.412, 18.363], [-5.041, 5.158, 18.629], [-7.94, 5.158, 18.63], [-2.144, 5.158, 18.63], [-6.492, 1.103, 18.856], [-0.696, 1.103, 18.857], [-3.591, 1.103, 18.856], [-5.042, 1.934, 19.359], [-7.942, 1.934, 19.36], [-2.144, 1.932, 19.361], [-6.491, 5.404, 19.57], [-0.697, 5.402, 19.57], [-3.592, 5.404, 19.57], [-5.04, 7.151, 19.833], [-7.943, 7.15, 19.84], [-2.142, 7.149, 19.841], [-5.036, 4.058, 20.765], [-7.94, 4.06, 20.767], [-2.144, 4.06, 20.768], [-6.491, 1.706, 21.137], [-0.703, 1.705, 21.151], [-3.592, 1.708, 21.141]]}, "structure_relaxed_in_r2scan": {"lattice_angstrom": [[0.0, 7.528, 0.0], [-8.692, 0.0, 0.0], [-1.906, 2.944, 38.936]], "species": ["Ti", "Ti", "Ti", "B", "B", "B", "B", "B", "B", "B", "B", "B", "B", "B", "B", "Ti", "Ti", "Ti", "Ti", "Ti", "Ti", "Ti", "Ti", "Ti", "Se", "Se", "Se", "Se", "Cd", "Ti", "Cd", "Cd", "Se", "Se", "Se", "Se", "Cd", "Cd", "Cd", "Cd", "Se", "Se", "Se", "Se", "Cd", "Cd", "Cd", "Cd", "Se", "Se", "Se", "Se", "Cd", "Cd", "Cd", "Cd", "Se", "Se", "Se", "Se", "Cd", "Cd", "Cd", "Cd", "Se", "Se", "Se", "Se", "Cd", "Cd", "Cd", "Cd", "Se", "Se", "Se", "Se", "Cd", "Cd", "Cd", "Cd", "Se", "Se", "Se", "Se", "Se", "Se", "Ti", "Ti", "Ti", "Ti", "Ti", "Ti", "Ti", "Ti", "Ti", "B", "B", "B", "B", "B", "B", "B", "B", "B", "B", "B", "B", "Ti", "Ti", "Ti", "Ti", "Ti", "Ti", "Ti", "Ti", "Ti", "Ti", "Ti", "Ti", "B", "B", "B", "B", "B", "B", "B", "B", "B", "B", "B", "B", "Ti", "Ti", "Ti", "Ti", "Ti", "Ti", "Ti", "Ti", "Ti"], "cartesian_positions_angstrom": [[-4.588, 3.119, -16.906], [-1.679, 3.112, -16.891], [-7.491, 3.127, -16.861], [-3.148, 4.885, -16.713], [-6.051, 4.884, -16.686], [-0.233, 4.885, -16.658], [-7.479, 0.826, -16.362], [-4.574, 0.826, -16.365], [-1.681, 0.807, -16.365], [-3.119, 1.641, -15.872], [-6.02, 1.664, -15.866], [-1.692, 5.079, -15.861], [-0.237, 1.643, -15.846], [-4.601, 5.118, -15.81], [-7.497, 5.132, -15.759], [-6.019, 6.846, -15.426], [-3.149, 6.819, -15.349], [-0.239, 6.844, -15.316], [-3.176, 3.901, -14.6], [-6.06, 3.93, -14.562], [-0.263, 3.942, -14.433], [-7.452, 1.485, -14.134], [-4.494, 1.597, -14.108], [-1.697, 1.476, -14.084], [-2.064, 5.724, -13.145], [-5.754, 7.288, -12.947], [-4.719, 3.553, -12.469], [-0.123, 2.424, -12.209], [-8.479, 7.023, -12.182], [-2.316, 3.437, -11.951], [-7.183, 4.622, -11.701], [-3.274, 0.575, -11.661], [-0.012, 7.486, -9.406], [-2.209, 3.736, -9.364], [-4.299, -0.023, -9.258], [-6.581, 3.777, -9.2], [-6.55, 6.3, -8.411], [-8.742, 2.443, -8.431], [-2.127, 6.254, -8.404], [-4.383, 2.498, -8.422], [-6.519, 6.273, -5.757], [-8.692, 2.509, -5.757], [-2.173, 6.273, -5.757], [-4.346, 2.509, -5.757], [-4.346, 0.0, -4.877], [-6.519, 3.764, -4.877], [0.0, 0.0, -4.877], [-2.173, 3.764, -4.877], [-4.346, 0.0, -2.212], [-6.519, 3.764, -2.212], [0.0, 0.0, -2.212], [-2.173, 3.764, -2.212], [-6.519, 6.273, -1.332], [-8.692, 2.509, -1.332], [-2.173, 6.273, -1.332], [-4.346, 2.509, -1.332], [-6.519, 6.273, 1.332], [-8.692, 2.509, 1.332], [-2.173, 6.273, 1.332], [-4.346, 2.509, 1.332], [-4.346, 0.0, 2.212], [-6.519, 3.764, 2.212], [0.0, 0.0, 2.212], [-2.173, 3.764, 2.212], [-4.346, 0.0, 4.877], [-6.519, 3.764, 4.877], [0.0, 0.0, 4.877], [-2.173, 3.764, 4.877], [-6.519, 6.273, 5.757], [-8.692, 2.509, 5.757], [-2.173, 6.273, 5.757], [-4.346, 2.509, 5.757], [-6.515, 6.36, 8.474], [-8.656, 2.49, 8.407], [-2.174, 6.309, 8.411], [-4.38, 2.489, 8.41], [-2.172, 3.75, 9.084], [-6.518, 3.835, 9.267], [-0.026, 0.005, 9.391], [-4.317, 0.008, 9.406], [-7.946, 4.227, 11.76], [-5.035, 4.228, 11.761], [-2.145, 4.138, 11.752], [-0.695, 0.342, 12.038], [-3.594, 0.349, 12.046], [-6.494, 0.502, 12.247], [-7.928, 6.17, 13.34], [-5.052, 6.171, 13.338], [-2.144, 6.141, 13.328], [-6.491, 3.606, 13.77], [-3.591, 3.645, 13.774], [-0.696, 3.649, 13.775], [-0.686, 0.772, 14.638], [-3.601, 0.771, 14.642], [-6.489, 0.762, 14.72], [-2.144, 2.475, 15.038], [-7.941, 2.487, 15.052], [-5.038, 2.487, 15.053], [-0.695, 5.934, 15.079], [-3.593, 5.935, 15.08], [-6.49, 5.933, 15.092], [-2.143, 6.777, 15.602], [-7.944, 6.772, 15.621], [-5.036, 6.772, 15.621], [-0.698, 2.713, 15.948], [-3.59, 2.714, 15.948], [-6.49, 2.72, 15.96], [-2.143, 4.477, 16.125], [-7.942, 4.476, 16.132], [-5.04, 4.477, 16.131], [-5.037, 1.345, 17.074], [-7.943, 1.344, 17.074], [-2.144, 1.345, 17.066], [-6.491, 6.494, 17.436], [-0.696, 6.495, 17.431], [-3.588, 6.496, 17.43], [-6.489, 3.406, 18.359], [-0.696, 3.405, 18.354], [-3.592, 3.404, 18.354], [-5.04, 5.152, 18.619], [-7.939, 5.152, 18.621], [-2.144, 5.153, 18.619], [-6.491, 1.093, 18.84], [-0.697, 1.09, 18.839], [-3.591, 1.09, 18.841], [-5.039, 1.926, 19.357], [-7.942, 1.929, 19.357], [-2.145, 1.924, 19.357], [-6.491, 5.394, 19.565], [-0.695, 5.391, 19.564], [-3.591, 5.394, 19.562], [-5.045, 7.144, 19.829], [-7.942, 7.146, 19.832], [-2.139, 7.141, 19.832], [-5.033, 4.043, 20.75], [-7.941, 4.042, 20.75], [-2.141, 4.049, 20.755], [-6.49, 1.679, 21.122], [-0.707, 1.677, 21.134], [-3.589, 1.674, 21.138]]}}], "notes_on_the_results": {"notes": ["in cells 1 and 2 the two interfaces together are rich in the semiconductor's anions, as the search could choose among a face's endings and add atoms; a real contact with fewer to draw on could have another barrier", "at electron barriers under 0.16 eV the Fermi level is inside r²SCAN's own conduction band, whose electrons may hold the barrier up", "the search could add or remove atoms at the chemical potentials given, as if from a reservoir, and the interface energy includes what that gained; had the two crystals been their only source, with pure elements left over, the same cells would give 2.01 J/m², or less if those elements reacted in turn", "the calculated gap is 0.2 to 0.4 eV narrower than the measured one"]}, "run_times": ["structure search with the learned potential PET-MAD, 4 runs (140 to 250 atoms): 805 to 1,091 s each on 16 vCPUs (AMD EPYC, Intel Xeon).", "r²SCAN relaxation in our DFT code (250 atoms): 247 s on 60 vCPUs (AMD EPYC).", "r²SCAN single point in our DFT code (250 atoms): 767 s on 60 vCPUs (AMD EPYC).", "r²SCAN relaxation in our DFT code (140 atoms): 553 s on 16 vCPUs (Intel Xeon).", "r²SCAN single point in our DFT code (140 atoms): 307 s on 16 vCPUs (AMD EPYC)."]}